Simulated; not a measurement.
{"fragment": "B", "formula": "B", "face": "MnP-type RhSi(011)", "about": "Part of a survey of atoms and small clusters of C, B, Si and P, some with N or O, which a precursor or co-reactant might leave in the thermal atomic layer deposition of RhSi on itself. The slab was cut from the crystal at rev-vdW-DF2's lattice (a = 5.570, b = 3.107, c = 6.393 Å), and is 7.0 Å thick, with its lowest 50% of atoms held and Si outermost. In rev-vdW-DF2 it had the lowest surface energy of 38 endings of 9 low-index faces that aren't polar, each in its smallest cell, at chemical potentials midway between those of the film's equilibria with its two neighbouring solids. In rev-vdW-DF2's tests of this slab with Cl, CO and an adatom, a finer k-mesh than the energies' moved an energy of adsorption by up to 0.02 eV (1.2%), and more held layers by 0.05 eV (3.8%), where the percentages are of those energies' mean size. The film is taken to be this form of the crystal, though it may grow in another, or be amorphous.", "method": "Plane-wave PAW DFT. rev-vdW-DF2 made the structures and vibrations, from starts that learned potentials proposed, and r²SCAN+rVV10, optB88-vdW and RPBE are single points on those structures. optB88-vdW is close kin to rev-vdW-DF2, so their agreement shows little, and RPBE has no dispersion, so it binds large fragments too weakly. A star marks what is adsorbed. Each fragment is alone in its cell on a clean face, where a film that grows is crowded and rough. Energies are electronic, with no zero-point energy unless they say so. The slab is Rh48Si48, with its lowest 48 atoms held, in a cell of 1.58 nm² by 20 Å, with a dipole correction. Its k-mesh is 2×2 shifted for structures and 2×2 shifted for energies, which are extrapolated from a Gaussian smearing of 0.2 eV. Each energy had a search for lower electronic states. rev-vdW-DF2's also tested for a magnet, and the other methods have spin only where it found one. Free molecules and solids were relaxed in rev-vdW-DF2 too, in cells and meshes of their own, and each method has one cutoff for them and the slab. Atoms count as bonded within 1.22 times the sum of their covalent radii plus 0.1 Å, and hollows of different stacking aren't told apart. Wavenumbers are with the slab held still, so by the reduced mass the stretch of a bond to one of its atoms is too low, by up to about half where that atom is much the lighter.", "search": "The learned potential PET-MAD relaxed 32 starts, which were made by docking it at random sites. Another learned potential relaxed 48 more starts. DFT relaxed 3 of the proposed structures.", "known_errors": ["Against 9 binding energies of H, O and small molecules on Ru, Rh and Ir, derived from measurements, the mean absolute error was 0.33 eV (29% of the mean size) in rev-vdW-DF2, 0.49 (43%) in r²SCAN+rVV10, 0.33 (29%) in optB88-vdW and 0.29 (25%) in RPBE. In rev-vdW-DF2, all of them were too strong. RPBE's error is mostly that of NH₃ and two alkanes, which it binds too weakly or not at all. In rev-vdW-DF2, 7 differences between them of over 0.2 eV (0.61 on average) were 25% off, and 100% had the right sign. So rev-vdW-DF2 missed our pass mark (0.2 eV and 25%, with differences under 50% off and 85% right in sign). Trends between faces are barely tested. No measured case had a halogen, a precursor or a large ligand, or was on Mo or a compound.", "No measured case had B, Si, P, a bare cluster or a C–C scission, and the error in an energy of formation grows with each atom.", "A random 75 early fragments were searched again, about three times as hard and from another seed. In rev-vdW-DF2 that found a state over 0.1 eV lower (3% of a mean formation energy) in 6 of them, by at most 0.8 eV. The larger ones among them had had about 50 to 65 starts on PET-MAD, where later ones have 112."], "formation_energy_eV": {"reaction": "BH3(g) → B* + 1.5 H2(g)", "rev-vdW-DF2": 0.12, "r²SCAN+rVV10": 0.1, "optB88-vdW": 0.23, "RPBE": 0.29, "range": "0.19 eV, 103% of their mean size (0.13 eV without RPBE)", "signs": "agree"}, "in_rev-vdW-DF2": {"bonded": "B to 2 Rh and 2 Si", "bonds_to_the_slab_Å": {"B1–Si(s)": [1.95, 1.95], "B1–Rh(s)": [2.15, 2.18]}, "bader_charge_e": -1.02, "work_function_eV": {"clean": 4.84, "with_it": 4.96}, "d_band_centre_of_the_bonded_atoms_when_clean_eV": -2.06, "largest_move_of_a_slab_atom_Å": 0.31, "wavenumbers_cm-1": "309 490 720", "poses_and_their_eV_above_it_on_the_structures_mesh": [["B to 2 Rh and 2 Si", 0.0], ["B to 3 Rh and 2 Si", 0.01], ["B to 4 Rh and 2 Si", 0.01]], "structure_Å": "B1 0.00 0.00 0.87; Rh(s) -0.88 0.86 -0.89; Rh(s) 1.09 -1.11 -0.66; Si(s) 1.38 1.25 0.28; Si(s) -1.18 -1.43 0.30"}, "run_times": ["a search for a fragment's poses with the learned potential PET-MAD (97 atoms): 88 s on 16 vCPUs (Intel Xeon).", "relaxations with a learned potential, and not DFT (97 atoms): 6 s on one shared H100.", "rev-vdW-DF2 relaxation of a slab, 4 runs (96 to 97 atoms): 34 to 191 s each on 16 vCPUs (AMD EPYC).", "rev-vdW-DF2 single point on a slab, with a search for lower electronic states, 4 runs (96 to 97 atoms): 21 to 471 s each on 16 vCPUs (AMD EPYC, Intel Xeon).", "r²SCAN+rVV10 single point on a slab, with a search for lower electronic states, 2 runs (96 to 97 atoms): 116 to 139 s each on 16 vCPUs (AMD EPYC).", "optB88-vdW single point on a slab, with a search for lower electronic states, 2 runs (96 to 97 atoms): 25 to 31 s each on 16 vCPUs (AMD EPYC).", "RPBE single point on a slab, with a search for lower electronic states, 2 runs (96 to 97 atoms): 17 to 27 s each on 16 vCPUs (AMD EPYC, Intel Xeon).", "rev-vdW-DF2 force constants of an adsorbate by finite differences in the DFT code (97 atoms): 389 s on 16 vCPUs (Intel Xeon)."]}